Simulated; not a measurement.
{"formula": "Li3V5O8", "space_group": "C2/m", "property": "band gap", "method": {"name": "HSE06, without phonons or spin–orbit coupling", "program": "dft", "known_error": "In our tests on seven magnetic oxides of Ti or V, HSE06's gap was 0.9 to 2.2 eV wider than the measured one."}, "notes": ["The least direct gap is taken within one spin.", "HSE06 can hold up moments and open a false gap in a compound that is really a metal, as many with one d electron or a mixed valence are.", "Coordinates of k are in the reciprocal axes of the conventional cell.", "The remaining notes are on the crystal's structure and ground state.", "r²SCAN+U can choose the wrong magnetic order, or give one to a crystal that really has none.", "With a U, an order of the d orbitals can distort a crystal far more than it really does."], "caution": "The crystal's structure or ground state is in some doubt; see the notes after the results.", "values": {"band_gap_eV": 1.05, "gap_type": "indirect", "valence_top_at": "zone-boundary point k = (0.5, 0.5, −0.5)", "conduction_bottom_at": "zone-boundary point k = (0.5, 0.5, 0)", "least_direct_gap_eV": 1.2, "least_direct_gap_at": "zone-boundary point k = (0.5, 0.5, 0)", "sizes_of_the_largest_moments_within_atomic_spheres_μB": {"V": 2.09}}, "structure": {"cell": {"a": 10.239, "b": 5.868, "c": 5.939, "beta": 124.48}, "sites": [["Li", "2a", 0, 0, 0], ["Li", "4e", 0.25, 0.25, 0], ["V", "2b", 0, 0.5, 0], ["V", "2c", 0, 0, 0.5], ["V", "2d", 0, 0.5, 0.5], ["V", "4f", 0.25, 0.25, 0.5], ["O", "4i", 0.2509, 0, 0.7363], ["O", "4i", 0.2525, 0, 0.2667], ["O", "8j", 0.0043, 0.2548, 0.2606]], "relaxed_in": "r²SCAN+U (U = 1 eV on V)", "starting_structure": "a calculated one from the Materials Project"}, "ground_state": {"method": "r²SCAN+U", "program": "dft", "energy_above_hull_meV_per_atom": 6, "band_gap_eV": 0.25, "magnetic_order": "ferrimagnetic", "kind_of_order_is_decided_in_this_method": false}, "notes_on_the_results": {"notes": ["Both edges belong to the minority spin.", "The remaining notes are on the crystal's structure and ground state.", "The crystal's structure is within 0.1 Å of space group R-3m.", "The crystal's relaxation began in space group R-3m with 16 atoms in the primitive cell, and didn't keep that symmetry.", "The magnetic order is undecided, since the lowest states are too close to rank with confidence."]}, "run_times": {"this_property": ["HSE06 single point with band energies, 2 runs (16 atoms, 48 k-points, spin-polarised): 31 s (bands at 5 k-points) and 71 s (bands at 7 k-points) on 16 vCPUs."]}}